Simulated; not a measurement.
{"formula": "LiN3", "space_group": "C2/m", "property": "relaxed structure and ground state", "method": {"name": "SCAN", "program": "VASP 6.6.1", "in_general": "The crystal is relaxed with density functional theory in VASP, a plane-wave PAW code, using SCAN, a meta-GGA functional, with spin. DFT starts from a learned potential's guess (PET-MAD or PET-OMat) where that lies near the starting structure, and from the starting structure too where the guess goes far. A few collinear magnetic orders are tried wherever a moment survives, and the relaxation keeps the starting symmetry unless such an order lowers it. All this is at 0 K, for perfectly ordered crystals, without zero-point energy, spin–orbit coupling, a Hubbard U or long-range dispersion forces. VASP gives the energies, forces and stresses, and our own optimiser moves the atoms and the cell, with the stress corrected for the finite cutoff."}, "structure": {"cell": {"a": 5.513, "b": 3.286, "c": 4.825, "beta": 104.59}, "sites": [["Li", "2a", 0, 0, 0], ["N", "2d", 0, 0.5, 0.5], ["N", "4i", 0.3832, 0, 0.2613]], "relaxed_in": "SCAN", "starting_structure": "a calculated one from the Materials Project", "before_relaxation": {"space_group": "C2/m", "cell": {"a": 5.503, "b": 3.269, "c": 4.84, "beta": 104.78}, "sites": [["Li", "2a", 0, 0, 0], ["N", "2d", 0, 0.5, 0.5], ["N", "4i", 0.3846, 0, 0.2592]]}}, "values": {"volume_Å3_per_atom": 10.57, "density_g_per_cm3": 1.92, "formation_energy_eV_per_atom": -0.178, "band_gap_eV": 4.2, "least_direct_gap_eV": 4.66, "magnetic_order": "none"}, "notes_on_the_results": {"notes": ["Relaxed LiN₃: space group C2/m, 4 atoms in the primitive cell, 10.57 Å³ per atom, 1.92 g/cm³", "Neighbours: Li has 6 N (2 at 2.17 and 4 at 2.26 Å) [LiN₆ octahedron, angles 87 to 93°]. N1 has 2 N at 1.17 Å (180° apart). N2 has 1 N at 1.17 Å and 3 Li (1 at 2.17 and 2 at 2.26 Å). The shortest Li–Li distance is 3.21 Å.", "Formation energy: −0.178 eV per atom, from bcc Li (space group Im-3m) and N₂ molecules.", "Magnetism: no moments survive from a start with parallel spins.", "Band gap (SCAN): 4.20 eV, indirect, from the zone-boundary point k = (0, 0, 0.5) to the zone-boundary point k = (1, 0, −0.5). The least direct gap is 4.66 eV, at the zone-boundary point k = (0.5, 0.5, −0.5). Here k is in the reciprocal axes of the conventional cell."]}, "run_times": {"this_calculation": ["VASP, SCAN single point, 2 runs (4 atoms): 44 s (108 k-points, spin-polarised, light settings) and 59 s (486 k-points) on 4 vCPUs (AMD EPYC).", "The learned potential PET-OMat, finite-difference Hessian to precondition DFT's relaxation (4 atoms): 10 s on 4 vCPUs (Intel Xeon).", "VASP, SCAN relaxation (4 atoms, 108 k-points, 7 steps): 3.2 min on 4 vCPUs (AMD EPYC).", "VASP, SCAN single point with band energies (4 atoms, 196 k-points, bands at 478 k-points): 4.0 min on 4 vCPUs (AMD EPYC).", "Together these used 36 vCPU-minutes."]}}